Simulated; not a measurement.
{"formula": "SrCu2GeSe4", "space_group": "Ama2", "property": "electric field gradients and quadrupole couplings", "method": {"name": "r²SCAN", "program": "dft", "known_error": "In our tests on 74 crystals, 83 quadrupole couplings of various elements lay typically 10% from the measured ones, and within 25% four times in five, though small ones can be far off."}, "notes": ["The gradients are for atoms at rest. Vzz is the tensor's principal value of largest size. A coupling is the size of eQVzz/h, for the isotope's tabulated quadrupole moment Q (Stone, IAEA, INDC(NDS)-0833, 2021). A site's number counts its element's sites in the structure's order.", "The remaining notes are on the crystal's structure and ground state.", "r²SCAN puts Cu's and Ag's filled d levels too high, so such a compound's gap is typically 0.6 to 1.1 eV too narrow, and can close."], "values": {"sites": {"Sr": {"Vzz_1e21_V_per_m2": 3.23, "asymmetry": 0.37, "isotope": "87Sr", "quadrupole_coupling_size_MHz": 23.8, "highest_NQR_line_MHz": 3.93}, "Cu": {"Vzz_1e21_V_per_m2": -1.95, "asymmetry": 0.75, "Vzz_axis": "at 49° to its shortest bond (to Se)", "isotope": "63Cu", "quadrupole_coupling_size_MHz": 10.4, "highest_NQR_line_MHz": 5.66}, "Ge": {"Vzz_1e21_V_per_m2": -1.8, "asymmetry": 0.16, "isotope": "73Ge", "quadrupole_coupling_size_MHz": 8.53, "highest_NQR_line_MHz": 1.42}, "Se1": {"Vzz_1e21_V_per_m2": 27.4, "asymmetry": 0.09}, "Se2": {"Vzz_1e21_V_per_m2": 30.8, "asymmetry": 0.17}, "Se3": {"Vzz_1e21_V_per_m2": 29.6, "asymmetry": 0.52}}}, "structure": {"cell": {"a": 10.763, "b": 10.816, "c": 6.57}, "sites": [["Sr", "4a", 0, 0, 0], ["Cu", "8c", 0.1301, 0.2189, 0.4054], ["Ge", "4b", 0.25, 0.3536, 0.903], ["Se", "4b", 0.25, 0.0522, 0.2451], ["Se", "4b", 0.25, 0.3934, 0.2587], ["Se", "8c", 0.0765, 0.2471, 0.7589]], "relaxed_in": "r²SCAN", "starting_structure": "a calculated one from the Materials Project"}, "ground_state": {"method": "r²SCAN", "program": "dft", "energy_above_hull_meV_per_atom": 12, "magnetic_order": "none"}, "notes_on_the_results": {"notes": ["By Löwdin's projections, Cu's d orbitals hold 9.82 electrons, and dxy + dx²−y² − (dxz + dyz)/2 − dz² is +0.01, with z along the axis of Vzz. These counts move charge from anions to cations, so they compare only between sites with like neighbours, and to about 0.03 electron. A positive imbalance makes Vzz more positive, but uneven p orbitals, which aren't counted, often outweigh it."]}, "run_times": {"this_property": ["r²SCAN single point with electric field gradients (16 atoms, 108 k-points): 46 s on 4 vCPUs (AMD EPYC).", "r²SCAN single point (16 atoms, 108 k-points): 63 s on 4 vCPUs (AMD EPYC).", "Together these used 7.3 vCPU-minutes."]}}